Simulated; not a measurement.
{"formula": "HgCd2SeS2", "space_group": "Cmc2_1", "property": "point defect", "of": {"defect": "Se vacancy"}, "method": {"name": "DD-RSH-CAM supercell at one k-point, with the atoms held where r²SCAN+rVV10 left them after a search in PBEsol, and corrected for its size", "program": "VASP 6.6.1, with our DFT code for the band gap and the permittivities, and pydefect 0.10.1 for the correction", "known_error": "Seven anion vacancies' levels were 0.2 eV from measured ones on average."}, "notes": ["Charges from +2 to 0 were calculated, in a supercell of 48 atoms whose images lie 10.0 Å apart. There, at one mean-value k-point, away from Γ, VASP relaxed eight defect structures with PBEsol, and then, with r²SCAN+rVV10, the best at each charge that the defect held. A relaxation stops, often at its first step in the second functional, once it is predicted to gain under 4 meV more in the first or 8 meV in the second, and that gain is counted. One that runs out of steps may have up to 50 meV left. The size correction (after Kumagai and Oba) uses a static permittivity of 11.2 to 13.3 by axis.", "Only the nearest neighbours are listed, so longer bonds may be left out.", "The remaining notes are on the crystal's structure and ground state.", "Without spin–orbit coupling, a narrow gap in r²SCAN+rVV10 of a compound of Sb, Te, Hg or Tl can be too wide as well as too narrow."], "caution": "Some of these results are doubtful; see the notes after them.", "values": {"host_band_gap_eV": 1.81, "stable_charges": [2, 0], "further_charges_may_be_stable": true, "transition_levels": [{"charges": "+2/0", "above_valence_band_eV": 1.26, "below_conduction_band_eV": 0.54}]}, "structure": {"cell": {"a": 12.623, "b": 7.278, "c": 6.87}, "sites": [["Hg", "4a", 0, 0.1774, 0], ["Cd", "8b", 0.1722, 0.3383, 0.4831], ["Se", "4a", 0, 0.1718, 0.6115], ["S", "8b", 0.1696, 0.3363, 0.114]], "relaxed_in": "r²SCAN+rVV10", "starting_structure": "a calculated one from the Alexandria database"}, "ground_state": {"method": "r²SCAN+rVV10", "program": "our DFT code", "energy_above_hull_meV_per_atom": 29, "magnetic_order": "none"}, "notes_on_the_results": {"notes": ["VASP then ran DD-RSH-CAM on two of the defect's structures and on the perfect cell, with the atoms held. Those are the states that were stable in r²SCAN or might become so, and the hybrid hasn't tested any other charge. The valence-band top is the perfect cell's highest level, moved by r²SCAN's step from its k-point to the true top, and the gap of 1.8 eV is DD-RSH-CAM's by our DFT code. These values leave out spin–orbit coupling, which narrows the ground state's gap by 0.03 eV. DD-RSH-CAM's share of exact exchange falls from 100% at short range to 15% at long range, which is the inverse of the crystal's electronic permittivity, and is half way between at 0.4 Å.", "As the Fermi level rises through the gap, the defect's charge goes from +2 to 0. (+2/0) lies 1.26 eV above the valence-band top and 0.54 eV below the conduction-band bottom. It takes more than one electron at once (negative U), and there the charge +1 lies 0.50 eV higher by a hydrogen-like estimate. No negative state was found to be stable in the gap.", "Counting from the valence-band top, the study from r²SCAN+rVV10's energies, in HSE06's gap of 1.4 eV, has (+2/0) at 0.72 eV. That puts (+2/0) 0.67 eV below HSE06's conduction-band bottom.", "At a charge of +2, its 2 nearest Cd (at first 2.64 Å away) move about 0.55 Å outwards, and its 2 nearest Hg (at first 2.66 Å away) move about 0.6 Å outwards. At a charge of 0, one Hg atom nearby moves 1.6 Å towards the site, and then has 2 Cd at 2.98 to 3.19 Å, 1 Se at 3.12 Å, 2 S at 3.19 Å and 1 Hg at 3.60 Å.", "No run was made at a negative charge, since the search stops where PBEsol shows no level of the defect's own for more electrons, so such a state isn't ruled out."]}, "run_times": {"this_property": ["Our DFT code, r²SCAN DFPT permittivity and Born charges with their ground state (12 atoms, 72 k-points, further k-points of its own for the field's response): 69 s on 16 vCPUs (AMD EPYC).", "Our DFT code, RPA@r²SCAN dielectric matrix at one q-point with its ground state (12 atoms, 4 k-points, 1,316 empty bands, 150 eV screening cutoff): 50 s on 16 vCPUs (AMD EPYC).", "Our DFT code, DD-RSH-CAM single point (12 atoms, 60 k-points): 3.6 min on 16 vCPUs (AMD EPYC).", "Our DFT code, r²SCAN single point, 2 runs (12 atoms): 14 s (36 k-points) and 27 s (120 k-points) on 4 vCPUs (AMD EPYC).", "Our DFT code, r²SCAN single point with band energies (12 atoms, 72 k-points, bands at 84 k-points): 18 s on 16 vCPUs (AMD EPYC).", "Our DFT code, r²SCAN single point with band energies (12 atoms, 72 k-points, bands at 4 k-points): 24 s on 4 vCPUs (AMD EPYC).", "Our DFT code, HSE06 single point (12 atoms, 60 k-points): 1.8 min on 16 vCPUs (AMD EPYC).", "Our DFT code, r²SCAN single point with band energies (12 atoms, 64 k-points, bands at 4 k-points): 17 s on 4 vCPUs (AMD EPYC).", "Our DFT code, r²SCAN DFPT Γ-point phonons, permittivity and Born charges with their ground state (12 atoms, 72 k-points, further k-points of its own for the field's response): 1.8 min on 16 vCPUs (AMD EPYC).", "pydefect, finite-size charge corrections, 8 runs: 2 to 3 s each on 4 vCPUs, summing to 17 s.", "Its runs, timed or not, include those on the perfect crystal, and the semilocal search for the defect's structures."]}}